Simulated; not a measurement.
{"formula": "K3ScBr6", "space_group": "P2_1/c", "property": "Bader charges", "method": {"name": "r²SCAN+rVV10, with Bader's analysis of the density", "program": "our DFT code", "known_error": "In our tests on over 100 crystals, our DFT code's and VASP's mean charges of an element differed by 0.01 e in the median, and by about 0.3 e at most, in perchlorates, where our DFT code's match a calculation with all the electrons."}, "notes": ["A Bader charge is not an oxidation state: in a salt it's usually smaller, and in an alloy it also counts how the atoms share the space.", "Our own script averages the atoms' charges, and gives any maximum of the density on a bond between two like atoms of a non-metal or metalloid to those atoms.", "The remaining notes are on the crystal's structure and ground state.", "The gap of a halide in r²SCAN+rVV10 is typically 25 to 35% too narrow, by our tests."], "structure": {"cell": {"a": 7.411, "b": 8.155, "c": 13.096, "beta": 123.66}, "sites": [["K", "2a", 0, 0, 0], ["K", "4e", 0.2146, 0.0919, 0.752], ["Sc", "2d", 0.5, 0, 0.5], ["Br", "4e", 0.148, 0.1647, 0.4444], ["Br", "4e", 0.2812, 0.718, 0.4348], ["Br", "4e", 0.399, 0.0407, 0.2735]], "relaxed_in": "r²SCAN+rVV10", "starting_structure": "a calculated one from the Open Quantum Materials Database"}, "values": {"mean_charges_e": {"K": 0.85, "Sc": 1.94, "Br": -0.75}, "mean_basin_volumes_Å3": {"K": 21.8, "Sc": 10.4, "Br": 42.1}}, "ground_state": {"method": "r²SCAN+rVV10", "program": "our DFT code", "energy_above_hull_meV_per_atom": 12, "magnetic_order": "none"}, "notes_on_the_results": {"notes": ["The remaining notes are on the crystal's structure and ground state.", "The crystal lies 12 meV per atom above another structure of this formula, one built by analogy with a form of K₃ScCl₆, in space group P2_1/c too but with its atoms arranged differently."]}, "run_times": {"this_property": ["Our DFT code, r²SCAN+rVV10 single point with Bader charges (20 atoms, 60 k-points): 12 s on 16 vCPUs (AMD EPYC)."]}}